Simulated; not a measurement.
{"formula": "Ba12Pd5O2", "space_group": "C2/m", "property": "plasma frequency and Fermi velocity", "method": {"name": "r²SCAN", "program": "The DFT code and BoltzTraP2 26.3.1", "known_error": "In our tests on 28 metals, its plasma frequencies missed the measured ones by 13% in the median and were mostly too high, most of all in the magnets Fe and FeSn, at 1.7 and 2.6 times the measured."}, "notes": ["BoltzTraP2 interpolated the bands from 632 irreducible k-points. The sums over the Fermi surface are at 300 K, without spin–orbit coupling. The plasma frequency is Drude's, unscreened. All electrons are taken to have one mean free path λ, which isn't calculated. Correlations that make electrons heavier are left out."], "structure": {"cell": {"a": 17.831, "b": 8.168, "c": 9.945, "beta": 105.96}, "sites": [["Ba", "4i", 0.0065, 0, 0.3161], ["Ba", "4i", 0.4994, 0, 0.6925], ["Ba", "8j", 0.1524, 0.2461, 0.071], ["Ba", "8j", 0.1667, 0.2555, 0.5899], ["Pd", "2a", 0, 0, 0], ["Pd", "4i", 0.3164, 0, 0.16], ["Pd", "4i", 0.3208, 0, 0.6562], ["O", "4h", 0, 0.2489, 0.5]], "relaxed_in": "r²SCAN", "starting_structure": "a calculated one from the Alexandria database"}, "values": {"plasma_frequency_eV": 1.51, "rms_fermi_velocity_1e5_m_per_s": 2.98, "resistivity_times_mean_free_path_1e-16_ohm_m2": 68.5, "lowest_plasma_frequency_eV": 1.02, "highest_plasma_frequency_eV": 1.82, "resistivity_times_mean_free_path_along_best_axis_1e-16_ohm_m2": 48.7, "resistivity_times_mean_free_path_along_worst_axis_1e-16_ohm_m2": 155}, "ground_state": {"method": "r²SCAN", "program": "dft", "energy_above_hull_meV_per_atom": 83, "magnetic_order": "none"}, "notes_on_the_results": {"notes": ["The plasma frequency is 1.82 eV along b, 1.59 at 5° from c and 1.02 at 5° from the normal to the bc plane, with a root mean square of 1.51. On their own k-mesh, these sums have 0.36 states per eV and atom at the Fermi level.", "The resistivity times λ is 48.7 × 10⁻¹⁶ Ω m² along b, 59.4 at 4° from c and 155 at 4° from the normal to the bc plane, with a harmonic mean of 68.5."]}, "run_times": {"this_property": ["r²SCAN single point with band energies, 7 runs (19 atoms, 72 k-points): from 29 s (bands at 36 k-points) to 2.4 min (bands at 320 k-points) on 16 vCPUs (Intel Xeon), summing to 9.9 min.", "BoltzTraP2, band interpolation and Boltzmann transport, 4 runs (19 atoms, 9 bands): from 2 s (36 irreducible k-points) to 4 s (262 irreducible k-points) on 4 vCPUs (AMD EPYC), summing to 11 s.", "Together these used 2.7 vCPU-hours."]}}